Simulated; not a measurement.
{"formula": "Y3Rh2IrZn3", "space_group": "P-62m", "property": "electric field gradients and quadrupole couplings", "method": {"name": "r²SCAN", "program": "dft", "known_error": "In our tests on 74 crystals, 83 quadrupole couplings of various elements lay typically 10% from the measured ones, and within 25% four times in five, though small ones can be far off."}, "notes": ["Spin–orbit coupling is left out, which can move the gradients at and beside Ir. In our tests it moved some heavy elements' by next to nothing, and Bi's in Bi₂Se₃ by over half."], "caution": "Some of these results are doubtful; see the notes after them.", "values": {"sites": null}, "structure": {"cell": {"a": 7.069, "c": 3.913}, "sites": [["Y", "3f", 0.4078, 0, 0], ["Rh", "2d", "1/3", "2/3", 0.5], ["Ir", "1a", 0, 0, 0], ["Zn", "3g", 0.756, 0, 0.5]], "relaxed_in": "r²SCAN", "starting_structure": "a calculated one from the Open Quantum Materials Database"}, "ground_state": {"method": "r²SCAN", "program": "dft", "energy_above_hull_meV_per_atom": 27, "magnetic_order": "none"}, "notes_on_the_results": {"notes": ["The gradients are for atoms at rest. Vzz is the tensor's principal value of largest size, in 10²¹ V/m², and η its asymmetry. C_Q is the size of eQVzz/h, for ¹⁹¹Ir, which has spin 3/2 and Q = +816 mb (Stone, IAEA, INDC(NDS)-0833, 2021). None is given as a value, since a gradient at Ir didn't settle.", "The gradient at Ir didn't settle, since its Vzz of about −2.50 changes by 0.70 on a coarser mesh of k-points.", "Vzz at other sites: Y −1.68, Rh +9.24, Zn +2.49.", "At another element's site that isn't called unsure, a coarser mesh of k-points may change the gradient by up to a quarter, or by 0.04 × 10²¹ V/m² where it is small."]}, "run_times": {"this_property": ["r²SCAN single point with electric field gradients (9 atoms, 3,024 k-points, 800 eV cutoff): 78 s on 16 vCPUs (AMD EPYC).", "r²SCAN single point with electric field gradients (9 atoms, 1,296 k-points, 800 eV cutoff): 1.7 min on 4 vCPUs (AMD EPYC).", "Together these used 28 vCPU-minutes."]}}